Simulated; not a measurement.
{"formula": "Mn(NH3)2Cl2", "space_group": "C2/m", "property": "refractive index and optical absorption", "method": {"name": "r²SCAN+U+rVV10 by independent particles, moved to HSE06's gap, without excitons, local fields, phonons or spin–orbit coupling", "program": "dft", "known_error": "We have no test on magnets, and in our tests on 54 other crystals with direct gaps over 1.2 eV, it missed the refractive index measured below the gap by 3% on average."}, "notes": ["In a magnet one shift for all transitions is crude, and those within an ion's own shell, which colour many such crystals, are missing. Local fields would lower the index and the absorption most for light polarised perpendicular to its chains.", "The onsets share the error of HSE06's gap. We have no test on such salts of divalent manganese, and in our tests on ten ionic halides without moments, to which it gave 4 to 6 eV, HSE06 was 1.1 to 2.6 eV narrower than the measured band gap.", "The remaining notes are on the crystal's structure and ground state.", "In our tests on oxides of divalent Mn or Ni, the gap in r²SCAN with a U was mostly too narrow, by up to 1.8 eV.", "r²SCAN+U+rVV10 can choose the wrong magnetic order, or give one to a crystal that really has none."], "structure": {"cell": {"a": 8.111, "b": 8.037, "c": 3.802, "beta": 90.69}, "sites": [["Mn", "2a", 0, 0, 0], ["N", "4i", 0.2697, 0, 0.0086], ["H", "4i", 0.3206, 0, 0.7656], ["H", "8j", 0.1822, 0.3986, 0.8651], ["Cl", "4h", 0, 0.2213, 0.5]], "relaxed_in": "r²SCAN+U+rVV10 (U = 1.7 eV on Mn)", "starting_structure": "a calculated one from the Materials Project"}, "values": {"refractive_index_at_long_wavelengths": 1.68, "electronic_permittivity": 2.83, "refractive_index_at_589_nm": 1.7, "refractive_index_at_589_nm_by_polarisation": {"at 11° from a": 1.66, "along b": 1.72, "at 11° from c": 1.74}, "birefringence_at_long_wavelengths": 0.073, "birefringence_at_589_nm": 0.079, "abbe_number": 46, "onset_of_direct_absorption_at_1_per_μm_eV": 5.29, "onset_above_band_gap_eV": 0.53, "onset_of_direct_absorption_at_10_per_μm_eV": 6.32, "direct_absorption_at_589_nm_per_μm": 0, "efficiency_of_an_ideal_solar_cell_0.5_μm_thick_by_direct_absorption_percent": 0.0}, "ground_state": {"method": "r²SCAN+U+rVV10", "program": "dft", "energy_above_hull_meV_per_atom": 0, "magnetic_order": "antiferromagnetic"}, "notes_on_the_results": {"notes": ["Every transition is moved up by 0.92 eV, which makes the least direct gap 5.03 eV, as in HSE06. The band gap in HSE06 is 4.76 eV, and without phonons nothing is absorbed between the two.", "The transition across r²SCAN+U+rVV10's least direct gap is forbidden or nearly so: its Kane energy 2|p|²/m is under 0.01 eV. The first transition at that point whose mean Kane energy is 1 eV or more lies 1.26 eV higher.", "Some polarisation reaches 1 per μm at 5.27 eV, and at 5.78 eV all of them do, a spread of 0.51 eV. The first polarisation lies perpendicular to the ab plane and the last along b, 90° apart. In between, the strongest absorption falls back to 0.79 per μm, at 5.66 eV.", "Up to 12 eV, the mean ε₂, smoothed by 0.1 eV, has peaks of 0.27 at 5.4 eV, 0.52 at 6.4 eV, 3.2 at 8.3 eV and 3.8 at 10.0 eV.", "The remaining notes are on the crystal's structure and ground state.", "The crystal's relaxation began in space group C2 with 11 atoms in the primitive cell, and ended within 0.03 Å of the higher symmetry of space group C2/m."]}, "run_times": {"this_property": ["HSE06 single point with band energies (22 atoms, 30 k-points, bands at 5 k-points, spin-polarised): 89 s on 16 vCPUs (Intel Xeon).", "r²SCAN+U+rVV10 single point with independent-particle optics (22 atoms, 150 k-points, 75-point k-mesh for the optics, 113 bands, k·p interpolation between the k-points, spin-polarised): 43 s on 16 vCPUs (Intel Xeon).", "r²SCAN+U+rVV10 single point with independent-particle optics (22 atoms, 150 k-points, 1 k-point for the optics, 46 empty bands, spin-polarised): 26 s on 16 vCPUs (Intel Xeon).", "Together these used 42 vCPU-minutes."]}}